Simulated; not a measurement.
{"step": "Zn(C2H5)Cl* → ZnCl* + C2H5*", "face": "Rh(111)", "about": "Part of a network of reactions for the thermal atomic layer deposition of Rh on itself. The slab was cut from the crystal at rev-vdW-DF2's lattice (a = 3.811 Å), and is 6.6 Å thick, with its lowest 50% of atoms held. In rev-vdW-DF2's tests of this slab with Cl, CO and an adatom, a finer k-mesh than the energies' moved an energy of adsorption by up to 0.01 eV (0.6%), a wider cell (where the site was the same) by 0.04 eV (2.1%), and more held layers by 0.06 eV (3.0%), where the percentages are of those energies' mean size. The clean slab has no moment in rev-vdW-DF2, but r²SCAN+rVV10 has a magnetic state that is 3 meV an atom lower, which isn't used.", "method": "Plane-wave PAW DFT in our DFT code. rev-vdW-DF2 made the structures and vibrations, from starts that learned potentials proposed, and r²SCAN+rVV10, optB88-vdW and RPBE are single points on those structures. optB88-vdW is close kin to rev-vdW-DF2, so their agreement shows little, and RPBE has no dispersion, so it binds large fragments too weakly. A star marks what is adsorbed. Each fragment is alone in its cell on a clean face, where a film that grows is crowded and rough. Energies are electronic, with no zero-point energy unless they say so. The slab is Rh64, with its lowest 32 atoms held, in a cell of 1.01 nm² by 25 Å, with a dipole correction. Its k-mesh is 2×2 shifted for structures and 3×3 shifted for energies, which are extrapolated from a Gaussian smearing of 0.2 eV. Each energy had a search for lower electronic states. rev-vdW-DF2's also tested for a magnet, and the other methods have spin only where it found one. Wavenumbers are with the slab held still, so by the reduced mass the stretch of a bond to one of its atoms is too low, by up to about half where that atom is much the lighter. Reactants and products are each at their lowest found, and apart, from runs that aren't among those timed here. Free molecules and solids were relaxed in rev-vdW-DF2 too, in cells and meshes of their own, and each method has one cutoff for them and the slab. Atoms count as bonded within 1.22 times the sum of their covalent radii plus 0.1 Å, and hollows of different stacking aren't told apart.", "search": "The learned potential PET-MAD began 18 scans and 40 guesses with the bonds half made, and refined the lowest, which it also tried at 24 other places. Another learned potential climbed from 32 copies of the lowest tops. DFT tried 2 of the lowest paths, and a lower one may exist. Moves between sites and conformers are taken to be faster than the step. One calculator jumped between all these structures, which is the likely cause of any warning on its trajectory's energy.", "known_errors": ["Against 15 barriers of small molecules on Ru, Rh, Ir and NiAl, derived from measurements (three are those of functionals that match molecular beams, one of them RPBE), the mean absolute error was 0.41 eV (46% of the mean size) in rev-vdW-DF2, 0.50 (55%) in r²SCAN+rVV10, 0.35 (39%) in optB88-vdW and 0.16 (18%) in RPBE. On average rev-vdW-DF2 put the 7 from the gas 0.56 eV (77%) too low, the 5 splittings on the surface 0.29 eV (31%) too low and the 3 recombinations 0.28 eV (22%) too high. In rev-vdW-DF2, 29 differences between them of over 0.2 eV (0.87 on average) were 58% off, and 86% had the right sign. So rev-vdW-DF2 missed our pass mark (0.2 eV and 25%, with differences under 50% off and 85% right in sign). RPBE met it. Trends between faces are barely tested. No measured case had a halogen, a precursor or a large ligand, or was on Mo or a silicide.", "In all 26 whole reactions that were checked against tabulated enthalpies (of metal halides, carbonyls and RuO₄), all four methods put the way from the gaseous precursor to the film too far uphill, by a mean 1.6 to 1.9 eV a molecule (47% to 57% of the mean size). Their spread doesn't show this error, and how it's shared among the steps is unknown.", "A random 162 steps were searched again on PET-MAD alone, about three times as hard and from another seed. In rev-vdW-DF2 its top was over 0.1 eV lower (about 14% of a typical barrier) in 24, and that much higher in 11. Only 10 of the lower ones were converged saddles that lead to the products, and those were at most 0.5 eV lower.", "As a test of the program alone, VASP made r²SCAN+rVV10 single points on the same structures for 1099 steps of smaller fragments without spin. Its barriers differed from our DFT code's by a mean 0.004 eV (0.6% of their mean size), and by at most 0.03."], "outcome": "On the lowest proposed path DFT couldn't converge this step's saddle, so the barrier is only an estimate, which may be too high or too low. The top is no stationary point: DFT relaxed it with its reacting coordinates held where PET-MAD's path was highest, and with springs on any other bond within the adsorbate that was about to part. ", "in_rev-vdW-DF2": {"apart": {"ZnCl*": "Zn to 3 Rh", "C2H5*": "C to 1 Rh"}, "at_the_top": {"bonds_to_the_slab_Å": {"Zn1–Rh(s)": [2.53, 2.54, 2.55], "C2–Rh(s)": [2.39], "Cl9–Rh(s)": [2.51]}, "own_bonds_Å": {"Zn1–C2": 2.08, "C2–H3": 1.1, "C2–H4": 1.12, "C2–C5": 1.52, "C5–H6": 1.1, "C5–H7": 1.1, "C5–H8": 1.1, "Zn1–Cl9": 2.31}, "bader_charge_e": 0.05, "bader_charges_e": {"Zn1": 0.74, "C2": -0.3, "H3": 0.05, "H4": 0.01, "C5": 0.03, "H6": 0.01, "H7": -0.0, "H8": 0.01, "Cl9": -0.49}, "work_function_eV": {"clean": 5.43, "with_it": 4.81}, "d_band_centre_of_the_bonded_atoms_when_clean_eV": -1.77, "largest_move_of_a_slab_atom_Å": 0.22, "wavenumbers_cm-1": "76i 46 54 72 85 117 142 146 190 224 255 393 411 859 926 995 1112 1181 1354 1361 1419 1427 2785 2904 2907 2960 2985"}}, "notes": ["Zn(C2H5)Cl* has no energy, as it relaxed to Zn(C2H5)* + Cl*.", "No barrier was sought between the gas and its adsorbed state."], "run_times": ["a search for a fragment's poses with the learned potential PET-MAD (73 atoms): 761 s on 16 vCPUs (Intel Xeon).", "a search for a step's saddles with the learned potential PET-MAD (73 atoms): 948 s on 16 vCPUs (Intel Xeon).", "rev-vdW-DF2 search for a saddle and its ends in our DFT code, with the learned potential PET-MAD choosing the steps, 2 runs (73 atoms): 535 to 5,576 s each on 16 vCPUs (Intel Xeon).", "rev-vdW-DF2 relaxation of a slab in our DFT code (64 atoms): 27 s on 16 vCPUs (AMD EPYC).", "rev-vdW-DF2 single point on a slab in our DFT code, with a search for lower electronic states, 3 runs (64 to 73 atoms): 18 to 483 s each on 16 vCPUs (AMD EPYC, Intel Xeon).", "r²SCAN+rVV10 single point on a slab in our DFT code, with a search for lower electronic states, 2 runs (64 to 73 atoms): 101 to 266 s each on 16 vCPUs (AMD EPYC, Intel Xeon).", "optB88-vdW single point on a slab in our DFT code, with a search for lower electronic states, 2 runs (64 to 73 atoms): 40 to 79 s each on 16 vCPUs (AMD EPYC).", "RPBE single point on a slab in our DFT code, with a search for lower electronic states, 2 runs (64 to 73 atoms): 29 to 40 s each on 16 vCPUs (AMD EPYC).", "searches for saddles and their ends with a learned potential, and not DFT (73 atoms): 27 s on one shared H100.", "rev-vdW-DF2 force constants of an adsorbate by finite differences in our DFT code, 2 runs (73 atoms): 436 to 702 s each on 16 vCPUs (AMD EPYC, Intel Xeon)."]}